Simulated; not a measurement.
{"formula": "Ca6AuN3", "space_group": "P2_1/m", "property": "band gap", "method": {"name": "HSE06, without phonons or spin–orbit coupling, but for the values that name the coupling", "program": "dft", "known_error": "In our tests HSE06 closed several narrow gaps, of up to 0.3 eV, and an optical one of 0.75 eV. A zero can also be false where the real crystal has a lower symmetry."}, "notes": ["The calculation keeps the crystal's symmetry, so it could miss a gap that needs orbitals or charges to order, or atoms to pair."], "structure": {"cell": {"a": 9.911, "b": 3.612, "c": 11.884, "beta": 103.09}, "sites": [["Ca", "2e", 0.0226, 0.25, 0.1112], ["Ca", "2e", 0.1578, 0.25, 0.7517], ["Ca", "2e", 0.2764, 0.25, 0.3275], ["Ca", "2e", 0.4338, 0.25, 0.5925], ["Ca", "2e", 0.6936, 0.25, 0.9859], ["Ca", "2e", 0.8885, 0.25, 0.5318], ["Au", "2e", 0.5428, 0.25, 0.1925], ["N", "2e", 0.1328, 0.25, 0.9453], ["N", "2e", 0.6562, 0.25, 0.5448], ["N", "2e", 1.0031, 0.25, 0.3493]], "relaxed_in": "r²SCAN", "starting_structure": "a calculated one from the Alexandria database"}, "values": {"band_gap_eV": 0.0, "band_gap_with_spin_orbit_eV": 0.0}, "ground_state": {"method": "r²SCAN", "program": "dft", "energy_above_hull_meV_per_atom": 94, "band_gap_eV": 0.0, "band_gap_with_spin_orbit_eV": 0.0, "magnetic_order": "none"}, "notes_on_the_results": {"notes": ["When HSE06 is made self-consistent with spin–orbit coupling, there is still no gap."]}, "run_times": {"this_property": ["HSE06 single point with band energies (20 atoms, 42 k-points, bands at 9 k-points): 54 s on 32 vCPUs (Intel Xeon).", "r²SCAN+SOC single point with band energies (20 atoms, 72 k-points, with a search for the band edges over many further k-points): 26 s on 16 vCPUs (AMD EPYC).", "HSE06+SOC single point with band energies (20 atoms, 42 k-points, bands at 4 k-points): 13 min on 16 vCPUs (Intel Xeon).", "Together these used 4.0 vCPU-hours."]}}